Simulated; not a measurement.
{"formula": "Sr2HfS4", "space_group": "Pbam", "property": "surface energy and band edges", "of": {"face": "(0 2 1)", "termination": "half a plane of S, with half a plane of S at 0.69 Å and Sr at 1.53 Å beneath it as cut"}, "method": {"name": "r²SCAN+rVV10 on a slab, with HSE06 for the band edges that are marked so", "program": "dft", "known_error": "In our tests on ten faces, ionisation energies were on average 0.4 eV off in HSE06 and 0.8 in r²SCAN, and up to 1.1 and 1.7 too low (MgO), and seven faces' affinities 0.3 and 0.4 eV off on average, and up to 0.9 and 1.2; the surface energy is untested."}, "notes": ["The cut isn't flat, but goes round some atoms.", "The cut breaks 15.3 Sr–S (2.90 to 3.33 Å) and 3.8 Hf–S (2.63 Å) bonds per nm², for the two new faces together.", "The slab is bare and stoichiometric. A learned potential (PET-OMat) chose its cut and starting positions, from which r²SCAN+rVV10 relaxed it, with its middle held. A reconstruction may have been missed.", "The values leave out spin–orbit coupling.", "The remaining notes are on the crystal's structure and ground state.", "The gap in r²SCAN+rVV10 is typically 20 to 30% too narrow, by our tests."], "caution": "Some of these results are doubtful; see the notes after them.", "values": {"surface_energy_J_per_m2": 0.66, "ionisation_energy_eV": 5.33, "electron_affinity_eV": 3.53, "ionisation_energy_hse06_eV": 5.69, "electron_affinity_hse06_eV": 3.29, "gap_at_face_eV": 1.8, "tensile_surface_stress_averaged_over_directions_N_per_m": 0.2, "outer_atoms_move_out_from_slab_middle_A": {"S": -1.3}}, "structure": {"cell": {"a": 7.314, "b": 11.854, "c": 3.977}, "sites": [["Sr", "4g", 0.089, 0.3194, 0], ["Hf", "2b", 0, 0, 0.5], ["S", "4g", 0.2208, 0.0505, 0], ["S", "4h", 0.1231, 0.8033, 0.5]], "relaxed_in": "r²SCAN+rVV10", "starting_structure": "a calculated one from the Alexandria database", "slab": {"atoms": 84, "thickness_A": 19.8, "surface_cell": {"a": 7.31, "b": 14.28, "gamma": 90.0}}}, "ground_state": {"method": "r²SCAN+rVV10", "program": "dft", "energy_above_hull_meV_per_atom": 30, "magnetic_order": "none"}, "notes_on_the_results": {"notes": ["Relaxing moves S atoms by up to 1.9 Å, so the values are of a face that has rearranged, and may no longer end as it was cut."]}, "run_times": {"this_property": ["The learned potential PET-OMat, first guess at the structure, which DFT may not use (14 atoms): 10 s on 4 vCPUs (Intel Xeon).", "The learned potential PET-OMat, screening and relaxations of candidate slabs, 3 runs (at most 128 atoms): from 70 s (1 face) to 6.4 min (13 faces) on 16 vCPUs (AMD EPYC), summing to 8.8 min.", "r²SCAN+rVV10 relaxation in a fixed cell, 6 runs (cell with vacuum): from 13 s (14 atoms, 15 k-points, 6 steps) to 1.9 min (84 atoms, 6 k-points, 6 steps) on 16 vCPUs (Intel Xeon), summing to 6.6 min.", "r²SCAN+rVV10 single point, 8 runs (cell with vacuum): from 9 s (56 atoms, 2 k-points) to 67 s (84 atoms, 6 k-points) on 16 vCPUs, summing to 4.6 min.", "r²SCAN+rVV10 single point, 5 runs (14 atoms): from 9 s (8 k-points, cell with vacuum) to 45 s (18 k-points, cell with vacuum) on 4 vCPUs, summing to 2.5 min.", "r²SCAN+rVV10 single point with band energies, 3 runs (cell with vacuum): from 74 s (28 atoms, 18 k-points, bands at 26 k-points) to 3.6 min (84 atoms, 6 k-points, bands at 14 k-points) on 16 vCPUs (Intel Xeon), summing to 8.4 min.", "r²SCAN+rVV10 single point with band energies, 2 runs (14 atoms, 30 k-points, bands at 1 k-point): 22 s each on 4 vCPUs (Intel Xeon).", "HSE06 single point with band energies (14 atoms, 30 k-points, bands at 1 k-point): 23 s on 16 vCPUs (Intel Xeon).", "HSE06 single point, 3 runs (cell with vacuum): from 34 s (14 atoms, 8 k-points) to 2.8 min (56 atoms, 2 k-points) on 16 vCPUs (Intel Xeon), summing to 5.3 min.", "Together these used 9.3 vCPU-hours.", "These runs were for 3 cuts of its faces together."]}}